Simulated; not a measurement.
{"formula": "Li4MoBr6F", "space_group": "F-43m", "property": "electric field gradients and quadrupole couplings", "method": {"name": "r²SCAN+U+rVV10 (U = 2.7 eV on Mo)", "program": "dft", "known_error": "In our tests on 74 crystals, none a known magnet or with a U, 83 quadrupole couplings lay typically 10% from the measured ones, but small ones can be far off, and in four salts with nearly degenerate d orbitals Fe's Mössbauer splittings were mostly 1.6 to 3 times too large."}, "notes": ["The gradients are for atoms at rest. Vzz is the tensor's principal value of largest size. A coupling is the size of eQVzz/h, for the isotope's tabulated quadrupole moment Q (Stone, IAEA, INDC(NDS)-0833, 2021).", "The gradients are those of the magnetic state, whose order, uneven filling of the orbitals or slight distortion can give a site a gradient or an asymmetry that the structure's symmetry forbids. Where it makes a site's atoms differ, the largest is given. An NQR line leaves out the hyperfine field of that order, which would split it.", "The remaining notes are on the crystal's structure and ground state.", "r²SCAN+U+rVV10 can choose the wrong magnetic order, or give one to a crystal that really has none."], "caution": "Some of these results are doubtful; see the notes after them.", "structure": {"cell": {"a": 10.737}, "sites": [["Li", "16e", 0.3516, 0.3516, 0.3516], ["Mo", "4a", 0, 0, 0], ["Br", "24f", 0.2436, 0, 0], ["F", "4c", 0.25, 0.25, 0.25]], "relaxed_in": "r²SCAN+U+rVV10 (U = 2.7 eV on Mo)", "starting_structure": "a calculated one, made by putting other elements into a structure from the Materials Project or the Crystallography Open Database and relaxing it with the learned potential PET-OMat"}, "values": {"sites": {"Li": {"Vzz_1e21_V_per_m2": -0.099, "asymmetry": 0.0, "isotope": "7Li", "quadrupole_coupling_size_MHz": 0.096, "highest_NQR_line_MHz": 0.048}, "Mo": {"Vzz_1e21_V_per_m2": 0.0}, "Br": {"Vzz_1e21_V_per_m2": 22.4, "asymmetry": 0.9, "Vzz_axis": "along ⟨100⟩ (towards a neighbouring Mo)", "isotope": "79Br", "quadrupole_coupling_size_MHz": 167, "highest_NQR_line_MHz": 94.1}, "F": {"Vzz_1e21_V_per_m2": 0.0}}}, "ground_state": {"method": "r²SCAN+U+rVV10", "program": "dft", "energy_above_hull_meV_per_atom": 73, "magnetic_order": "antiferromagnetic"}, "notes_on_the_results": {"notes": ["By Löwdin's projections, Br's p orbital along the axis of Vzz holds 1.71 electrons, and the two across it 1.93 each on average. These counts move charge from anions to cations, so they compare only between sites with like neighbours, and to about 0.03 electron. In our tests such counts followed large changes of a gradient, but not always those of about 10%.", "Where the asymmetry is near 1, Vzz's sign and axis say little.", "The remaining notes are on the crystal's structure and ground state.", "The gap in r²SCAN+U+rVV10 may be too narrow, but a U on Mo or W can also open a gap in a crystal that is really a metal."]}, "run_times": {"this_property": ["r²SCAN+U+rVV10 single point with electric field gradients (24 atoms, 64 k-points, spin-polarised): 32 s on 16 vCPUs (Intel Xeon).", "r²SCAN+U+rVV10 single point (24 atoms, 64 k-points, spin-polarised): 32 s on 16 vCPUs (Intel Xeon).", "Together these used 17 vCPU-minutes."]}}